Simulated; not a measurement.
{"formula": "CaTi4S8", "space_group": "R-3m", "property": "relaxed structure and formation energy", "method": {"name": "r²SCAN", "program": "dft", "known_error": "On compounds other than oxides and halides in our tests, it missed measured formation enthalpies by 0.06 eV per atom and volumes by 1.6% on average. Its competing phases and elements may have used any of our builds. Put on one zero, their energies agreed within 0.13 meV per atom in nine of ten, but about one magnetic run in fifty ended in another state."}, "notes": ["A learned potential took the relaxation's first steps, and DFT finished it. No distortion of lower symmetry was looked for, except any that an order of spins or orbitals brings, so the crystal may be unstable against one.", "The hull is built from a list of measured and predicted phases of these elements, in the same method. Most of those were relaxed by a learned potential and then loosely by DFT, which in a few left the potential's cell as it was.", "In our tests the cohesive energies of 22 transition metals missed by 0.4 eV per atom on average, and a compound carries its elements' errors in proportion.", "The states at the Fermi level are averaged over about 0.1 eV.", "A label such as Ti1 counts that element's sites, in the structure's order.", "The formation energy is relative to fcc Ca, ω-Ti (lower in r²SCAN than its usual form) and orthorhombic S₈.", "The relaxed crystal is itself among the listed phases, one from the Materials Project.", "Without a U, r²SCAN can turn an insulating sulfide or selenide with moments into a metal, as r²SCAN did GaV₄S₈ in our tests, though most such metals had no gap in HSE06 either."], "caution": "Some of these results are doubtful; see the notes after them.", "values": {"formation_energy_eV_per_atom": -1.655, "energy_above_hull_meV_per_atom": 56, "cohesive_energy_eV_per_atom": 5.07, "band_gap_eV": 0.0, "states_at_fermi_level_per_eV_per_atom": 0.36, "unenhanced_sommerfeld_coefficient_mJ_per_K2_per_mol_of_atoms": 0.85, "density_g_per_cm3": 3.09, "volume_Å3_per_atom": 20.17, "magnetic_order": "ferromagnetic", "kind_of_order_is_decided_in_this_method": false, "net_moment_μB_per_formula_unit": 1.46, "dimensions_of_bonding": 3, "is_polar": false, "nearest_neighbours_Å": {"Ti–S": 2.42, "Ca–S": 2.67}, "neighbours": {"Ca": "6 S at 2.67 Å [CaS₆ octahedron, angles 87 to 93°]", "Ti1": "6 S at 2.42 Å [TiS₆ octahedron]", "Ti2": "6 S (2 at 2.47 and 4 at 2.48 Å) [TiS₆ octahedron, angles 85 to 95°]", "S1": "3 Ti at 2.47 Å", "S2": "3 Ti (1 at 2.42 and 2 at 2.48 Å) and 1 Ca at 2.67 Å"}, "shortest_distances_of_other_pairs_Å": {"Ti–Ti": 3.56, "Ca–Ti": 3.62}, "lowest_mixture_of_other_formulas": [{"formula": "CaTi8S16", "space_group": "P-3m1", "share_of_atoms": 0.641, "formation_energy_eV_per_atom": -1.611, "structure_is_from": "the Materials Project"}, {"formula": "Ti2S3", "space_group": "Cc", "share_of_atoms": 0.256, "formation_energy_eV_per_atom": -1.641, "structure_is_by_analogy": true}, {"formula": "CaS", "space_group": "Fm-3m", "share_of_atoms": 0.103, "formation_energy_eV_per_atom": -2.461, "structure_is_from": "the Materials Project"}], "energy_above_that_mixture_meV_per_atom": 51}, "structure": {"cell": {"a": 7.248, "c": 17.287}, "sites": [["Ca", "3a", 0, 0, 0], ["Ti", "3b", 0, 0, 0.5], ["Ti", "9e", 0.5, 0, 0], ["S", "6c", 0, 0, 0.2573], ["S", "18h", 0.1548, 0.8452, 0.5833]], "relaxed_in": "r²SCAN", "before_relaxation": {"source": "a calculated one from the Alexandria database", "space_group": "R-3m", "cell": {"a": 7.247, "c": 17.332}, "sites": [["Ca", "3a", 0, 0, 0], ["Ti", "3b", 0, 0, 0.5], ["Ti", "9e", 0.5, 0, 0], ["S", "6c", 0, 0, 0.2572], ["S", "18h", 0.1549, 0.8451, 0.5831]]}}, "notes_on_the_results": {"notes": ["Through its 6 S, Ca shares edges with 6 Ti, and corners with 6 Ti. Through its 6 S, Ti1 shares edges with 6 Ti, and corners with 6 Ca. Through its 6 S, Ti2 shares edges with 2 Ca and 6 Ti.", "The crystal lies 56 meV per atom above another structure of this formula, one from the Materials Project in space group R-3m too but with its atoms arranged differently. That structure has a formation energy of −1.711 eV per atom and 21.2 Å³ per atom, and is listed with 13 atoms in its primitive cell. On its own mesh of k-points, that structure's gap is zero in r²SCAN (a full calculation may find another magnetic order, and a gap that differs by about 1 eV).", "The magnetic order is undecided, since the lowest states are too close to rank with confidence. DFT often gives a metal weak moments that the real one lacks, so this one's may not be real."]}, "run_times": {"relaxation_and_ground_state": ["The learned potential PET-MAD, first guess at the structure, which DFT may not use (13 atoms): 10 s on 4 vCPUs (AMD EPYC).", "r²SCAN single point, 5 runs (13 atoms): from 9 s (5×5×5 k-mesh, light settings) to 23 s (5×5×5 k-mesh, spin-polarised, light settings) on 4 vCPUs (Intel Xeon), summing to 98 s.", "r²SCAN single point, 6 runs (spin-polarised): from 12 s (13 atoms, 5×5×5 k-mesh, light settings) to 69 s (26 atoms, 242 k-points) on 16 vCPUs (Intel Xeon), summing to 2.7 min.", "r²SCAN relaxation, 2 runs (spin-polarised): 16 s (13 atoms, 175 k-points, 5 steps) and 58 s (26 atoms, 242 k-points, 4 steps) on 16 vCPUs (Intel Xeon).", "r²SCAN single point (13 atoms, 5×5×5 k-mesh, spin-polarised, light settings): 90 s on 16 vCPUs (Intel Xeon).", "r²SCAN single point with band energies (13 atoms, 484 k-points, bands at 101 k-points, spin-polarised): 36 s on 16 vCPUs (Intel Xeon).", "Together these used 1.7 vCPU-hours."]}}